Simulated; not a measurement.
{"material": "amorphous Si₅₅Sr₃₈Al₇ oxynitride with 48% N", "family": "silicate glasses and oxynitrides", "design": {"base": "Si", "second": "Al", "second_percent": 7, "third": "Sr", "third_percent": 38, "fourth": null, "fourth_percent": 0, "nitrogen": 48}, "nominal_atomic_percent": {"Al": 3.07, "N": 26.93, "O": 29.18, "Si": 24.14, "Sr": 16.68}, "method": "One cell of this glass, which learned potentials quenched from the melt and DFT then relaxed. One cell's values scatter about the glass's. Springs kept the hot anions from pairing. So fast a quench leaves more disorder than a real glass has, and the composition may really crystallise or unmix. VASP then calculated the cells in r²SCAN+rVV10 at one k-point, without spin. A cell counts as relaxed if no force is over 0.15 eV/Å. A learned potential proposes how the ions follow a strain or a field, and directions in which it slides are pinned. That can leave one cell's modulus a fifth too high. The moduli are Voigt's averages, an upper bound. Neighbours are counted within 1.32 times the cation's usual distance to its three nearest anions, and their means are over the cations. The mean bond length averages each kind of bond's median. The formation energy is from the elements' crystals and molecules, whose runs had their own cutoff and k-meshes, with no correction. The electrons' responses are plain r²SCAN's. The spectrum is of independent electrons on a finer mesh, with the empty bands raised by HSE06's shift. Tauc's line is fitted where α is 30,000 to 200,000 per cm, and no gap is given where it ends well below the cells' lowest transitions. The index is at 633 nm, from ε∞ in a finite field, with that spectrum's dispersion.", "check_against_measurements": {"summary": "Against measurements on dense films and bulk glasses of oxides and oxynitrides, this method's mean error, and its root-mean-square error in a change, were: density 1% low and 5% (45 cases); Young's modulus 18% low and 21% (29 cases); index 1% high and 3% (34 cases); dielectric constant κ 3% low and 37% (76 cases); Tauc gap 13% low and 23% (31 cases, and 1 with no value). Over amorphous materials of all sorts, they were 1% high and 2% for 50 bond lengths, and 1% high and 13% for 53 coordination numbers. No formation energy or thermal conductivity was compared.", "properties": {"density": {"bar": "met", "least_change_taken_as_resolved": "12%"}, "Young's modulus": {"bar": "missed, with an error in a change of 21% (23% among films), against a bar of 11% and 64% for predicting no change", "least_change_taken_as_resolved": "26%"}, "refractive index": {"bar": "missed, with an error in a change of 4.1% among films, against a bar of 3.5% and 19% for predicting no change", "least_change_taken_as_resolved": "7%"}, "dielectric constant κ": {"bar": "missed, with an error in a change of 37% (45% among films), against a bar of 15% and 90% for predicting no change", "least_change_taken_as_resolved": "45%"}, "Tauc gap": {"bar": "missed, with an error in a change of 23%, against a bar of 9% and 39% for predicting no change", "least_change_taken_as_resolved": "26%"}, "mean bond length": {"bar": "missed, with an error in a change of 2.7% among films, against a bar of 2% and 22% for predicting no change", "least_change_taken_as_resolved": "4%"}, "mean coordination number": {"bar": "missed, with an error in a change of 13% (15% among films), against a bar of 10% and 69% for predicting no change", "least_change_taken_as_resolved": "17%"}}}, "atoms_in_the_cell": {"Al": 3, "N": 27, "O": 29, "Si": 24, "Sr": 17}, "density_g_per_cm3": 3.603, "youngs_modulus_gpa": 97.936, "mean_coordination": 5.0, "mean_bond_length_angstrom": 2.193, "formation_energy_ev_per_atom": -2.216, "bulk_modulus_gpa": 80.65, "shear_modulus_gpa": 37.737, "failures": [], "structure_from_the_learned_potential": {"cubic_cell_side_angstrom": 11.268, "positions_angstrom": {"Al": [[1.137, 0.481, 9.84], [3.51, 7.115, 0.9], [9.898, 6.065, 2.811]], "N": [[8.505, 1.87, 5.567], [0.432, 2.116, 10.243], [5.348, 10.978, 1.414], [10.046, 3.748, 8.677], [7.495, 3.656, 10.165], [6.493, 4.2, 1.445], [7.968, 6.388, 2.362], [4.936, 8.843, 6.029], [10.952, 4.474, 2.967], [10.45, 11.247, 4.346], [2.898, 3.066, 0.124], [8.428, 10.819, 6.671], [4.62, 8.878, 2.84], [2.004, 0.689, 3.872], [4.204, 6.537, 4.517], [2.399, 5.788, 0.239], [5.91, 6.366, 6.775], [7.343, 4.888, 4.799], [0.348, 7.457, 10.595], [9.46, 6.798, 4.447], [3.207, 1.795, 6.209], [11.035, 4.628, 0.076], [5.866, 0.902, 6.727], [9.068, 8.358, 11.192], [7.761, 4.583, 7.586], [5.275, 3.717, 6.429], [9.069, 2.941, 1.381]], "O": [[2.544, 7.322, 2.396], [2.949, 10.245, 6.892], [1.409, 4.45, 9.311], [2.388, 3.406, 3.914], [2.549, 8.76, 4.591], [7.166, 8.37, 9.288], [4.648, 1.989, 4.249], [10.385, 7.586, 7.489], [3.861, 8.733, 0.255], [10.974, 6.858, 1.593], [11.042, 9.525, 1.364], [0.928, 0.486, 6.37], [8.127, 10.974, 0.682], [0.88, 5.011, 5.362], [7.236, 6.41, 11.07], [2.458, 7.676, 6.96], [5.096, 6.376, 1.299], [2.434, 0.693, 8.64], [3.985, 4.611, 9.44], [6.466, 8.677, 0.682], [6.294, 0.07, 10.078], [11.156, 10.752, 9.221], [6.66, 1.854, 0.707], [8.079, 1.806, 8.274], [1.815, 0.457, 0.245], [6.857, 7.644, 4.567], [0.181, 2.504, 4.886], [7.851, 11.073, 3.842], [0.518, 2.406, 1.605]], "Si": [[5.426, 7.287, 5.464], [7.483, 8.032, 10.856], [8.903, 0.233, 5.043], [2.426, 0.526, 7.029], [1.546, 2.106, 0.33], [10.63, 8.242, 0.483], [7.571, 1.089, 6.816], [3.588, 7.781, 3.576], [7.819, 6.341, 4.094], [0.545, 0.838, 4.74], [7.587, 3.241, 0.53], [0.009, 3.688, 9.821], [3.264, 8.799, 6.112], [6.696, 5.841, 1.311], [6.599, 0.238, 0.434], [4.923, 2.158, 6.127], [2.982, 1.91, 4.452], [6.573, 4.829, 6.346], [0.787, 3.904, 4.195], [2.706, 4.464, 10.405], [10.598, 3.624, 1.485], [8.318, 3.466, 8.728], [0.7, 6.115, 0.297], [5.043, 9.35, 1.29]], "Sr": [[2.122, 10.093, 2.089], [4.033, 4.383, 2.298], [10.06, 0.529, 1.801], [7.227, 2.722, 3.491], [5.328, 10.05, 8.282], [3.21, 5.187, 6.649], [5.461, 10.722, 4.247], [8.723, 10.529, 9.604], [5.094, 2.335, 9.97], [8.181, 9.07, 2.474], [10.439, 1.396, 7.657], [9.608, 4.35, 5.902], [8.249, 8.203, 6.647], [9.591, 6.289, 9.347], [6.018, 5.716, 9.137], [0.375, 7.398, 5.369], [0.924, 8.655, 8.574]]}}, "structure_relaxed_by_dft": {"cubic_cell_side_angstrom": 11.247, "positions_angstrom": {"Al": [[1.139, 0.474, 9.841], [3.506, 7.096, 0.894], [9.884, 6.062, 2.806]], "N": [[8.495, 1.866, 5.566], [0.437, 2.112, 10.228], [5.346, 10.954, 1.422], [10.023, 3.741, 8.664], [7.478, 3.665, 10.154], [6.478, 4.188, 1.456], [7.964, 6.375, 2.354], [4.935, 8.824, 5.992], [10.931, 4.475, 2.967], [10.425, 11.207, 4.351], [2.906, 3.072, 0.118], [8.402, 10.8, 6.683], [4.582, 8.856, 2.824], [1.996, 0.679, 3.868], [4.184, 6.509, 4.5], [2.401, 5.791, 0.21], [5.898, 6.357, 6.758], [7.33, 4.872, 4.785], [0.347, 7.451, 10.568], [9.44, 6.793, 4.444], [3.188, 1.803, 6.204], [11.021, 4.623, 0.075], [5.85, 0.907, 6.711], [9.054, 8.351, 11.152], [7.732, 4.563, 7.569], [5.253, 3.721, 6.396], [9.058, 2.936, 1.376]], "O": [[2.519, 7.296, 2.381], [2.971, 10.236, 6.878], [1.406, 4.443, 9.283], [2.375, 3.403, 3.906], [2.534, 8.739, 4.581], [7.133, 8.338, 9.266], [4.63, 1.988, 4.235], [10.363, 7.579, 7.476], [3.851, 8.716, 0.24], [10.944, 6.856, 1.583], [11.017, 9.517, 1.365], [0.927, 0.465, 6.37], [8.122, 10.961, 0.695], [0.869, 4.992, 5.374], [7.236, 6.389, 11.052], [2.462, 7.668, 6.953], [5.09, 6.364, 1.294], [2.445, 0.678, 8.645], [3.981, 4.608, 9.394], [6.461, 8.655, 0.69], [6.286, 0.067, 10.062], [11.134, 10.728, 9.21], [6.644, 1.855, 0.708], [8.058, 1.806, 8.272], [1.817, 0.458, 0.265], [6.838, 7.621, 4.542], [0.178, 2.49, 4.886], [7.823, 11.045, 3.847], [0.527, 2.414, 1.608]], "Si": [[5.409, 7.264, 5.44], [7.472, 8.01, 10.837], [8.883, 0.224, 5.049], [2.427, 0.526, 7.03], [1.555, 2.111, 0.334], [10.611, 8.234, 0.475], [7.555, 1.099, 6.811], [3.564, 7.752, 3.563], [7.807, 6.323, 4.081], [0.54, 0.821, 4.74], [7.572, 3.24, 0.535], [0.008, 3.682, 9.806], [3.268, 8.79, 6.096], [6.688, 5.827, 1.31], [6.591, 0.241, 0.439], [4.905, 2.16, 6.11], [2.961, 1.908, 4.448], [6.555, 4.819, 6.33], [0.775, 3.896, 4.191], [2.707, 4.463, 10.373], [10.582, 3.627, 1.485], [8.297, 3.463, 8.719], [0.705, 6.108, 0.289], [5.032, 9.326, 1.283]], "Sr": [[2.118, 10.064, 2.09], [4.049, 4.358, 2.304], [10.058, 0.539, 1.796], [7.21, 2.697, 3.49], [5.363, 10.043, 8.232], [3.199, 5.176, 6.663], [5.429, 10.71, 4.205], [8.708, 10.506, 9.588], [5.086, 2.327, 9.94], [8.184, 9.061, 2.475], [10.43, 1.393, 7.663], [9.588, 4.338, 5.9], [8.235, 8.195, 6.609], [9.562, 6.278, 9.332], [6.009, 5.723, 9.116], [0.387, 7.384, 5.362], [0.926, 8.645, 8.556]]}}, "run_times": ["melt and quench on the learned potential PET-MAD-S 1.6 (with VASP's single points, to correct its pressure), 6 runs (100 to 101 atoms): 6,822 to 7,288 s each on 4 vCPUs (AMD EPYC).", "r²SCAN+rVV10 relaxation in VASP, 6 runs (100 to 101 atoms): 403 to 1,056 s each on 16 vCPUs (AMD EPYC, Intel Xeon).", "r²SCAN response to a field in VASP, 4 runs (100 to 101 atoms): 1,800 to 2,017 s each on 16 vCPUs (AMD EPYC).", "r²SCAN+rVV10 force constants in VASP, 4 runs (100 to 101 atoms): 516 to 697 s each on 16 vCPUs (AMD EPYC).", "r²SCAN+rVV10 elastic constants in VASP, 6 runs (100 to 101 atoms): 830 to 1,130 s each on 16 vCPUs (AMD EPYC, Intel Xeon).", "HSE06 levels in VASP, 4 runs (100 to 101 atoms): 204 to 310 s each on 16 vCPUs (AMD EPYC).", "r²SCAN optical spectrum in VASP, 4 runs (100 to 101 atoms): 827 to 1,266 s each on 16 vCPUs (AMD EPYC)."]}